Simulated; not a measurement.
{"formula": "Pd6As2Se", "space_group": "C2/m", "property": "band gap", "method": {"name": "HSE06, without phonons or spin–orbit coupling", "program": "dft", "known_error": "In our tests HSE06 closed several narrow gaps, of up to 0.3 eV, and an optical one of 0.75 eV. A zero can also be false where the real crystal has a lower symmetry."}, "notes": ["The calculation keeps the crystal's symmetry, so it could miss a gap that needs orbitals or charges to order, or atoms to pair."], "values": {"band_gap_eV": 0.0}, "structure": {"cell": {"a": 8.651, "b": 3.748, "c": 9.059, "beta": 94.03}, "sites": [["Pd", "4i", 0.0348, 0, 0.2968], ["Pd", "4i", 0.3083, 0, 0.123], ["Pd", "4i", 0.3518, 0, 0.4454], ["As", "4i", 0.2666, 0, 0.7078], ["Se", "2a", 0, 0, 0]], "relaxed_in": "r²SCAN", "starting_structure": "a calculated one from the Alexandria database"}, "ground_state": {"method": "r²SCAN", "program": "dft", "energy_above_hull_meV_per_atom": 90, "band_gap_eV": 0.0, "magnetic_order": "none"}, "run_times": {"this_property": ["HSE06 single point with band energies (9 atoms, 144 k-points, bands at 14 k-points): 35 s on 16 vCPUs (AMD EPYC).", "HSE06 single point (9 atoms, 144 k-points): 23 s on 16 vCPUs (AMD EPYC).", "Together these used 15 vCPU-minutes."]}}